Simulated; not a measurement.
{"formula": "U2Mo", "space_group": "Fmmm", "property": "electric field gradients and quadrupole couplings", "method": {"name": "r²SCAN", "program": "dft", "known_error": "In our tests on 74 crystals, none a known magnet or with a U, 83 quadrupole couplings lay typically 10% from the measured ones, but small ones can be far off, and in four salts with nearly degenerate d orbitals Fe's Mössbauer splittings were mostly 1.6 to 3 times too large."}, "notes": ["The gradients are for atoms at rest. Vzz is the tensor's principal value of largest size. A coupling is the size of eQVzz/h, for the isotope's tabulated quadrupole moment Q (Stone, IAEA, INDC(NDS)-0833, 2021).", "Spin–orbit coupling is left out, which can move the gradients at and beside U. In our tests it moved some heavy elements' by next to nothing, and Bi's in Bi₂Se₃ by over half.", "The gradients are those of the magnetic state, whose order, uneven filling of the orbitals or slight distortion can give a site a gradient or an asymmetry that the structure's symmetry forbids. Where it makes a site's atoms differ, the largest is given. An NQR line leaves out the hyperfine field of that order, which would split it.", "The remaining notes are on the crystal's structure and ground state.", "A real form can lie above another if it is made at high pressure or temperature. DFT can also misrank two forms, as r²SCAN puts rutile above anatase, and hcp Co above bcc.", "DFT can miss strong correlation in the 5f bands of uranium, so the real states at the Fermi level may be quite different.", "r²SCAN can give a metal moments that are too large, or that the real one lacks, and can choose the wrong order."], "caution": "The crystal's structure or ground state is in some doubt; see the notes after the results.", "values": {"sites": {"U": {"Vzz_1e21_V_per_m2": null}, "Mo": {"Vzz_1e21_V_per_m2": 7.31, "asymmetry": 0.17, "Vzz_axis": "along a", "isotope": "95Mo", "quadrupole_coupling_size_MHz": 3.89, "highest_NQR_line_MHz": 1.16}}}, "structure": {"cell": {"a": 4.555, "b": 5.1, "c": 9.73}, "sites": [["U", "8i", 0, 0, 0.3208], ["Mo", "4a", 0, 0, 0]], "relaxed_in": "r²SCAN", "starting_structure": "a measured one from the Crystallography Open Database"}, "ground_state": {"method": "r²SCAN", "program": "dft", "energy_above_hull_meV_per_atom": 88, "magnetic_order": "antiferromagnetic"}, "notes_on_the_results": {"notes": ["In 10²¹ V/m², Vzz comes out as +22.4 (asymmetry 0.15) at U. That isn't given as a value, since the f shell may be partly filled, and this calculation can't be relied on for which of its orbitals are filled.", "By Löwdin's projections, Mo's d orbitals hold 5.18 electrons, and dxy + dx²−y² − (dxz + dyz)/2 − dz² is −0.17, with z along the axis of Vzz. These counts move charge from anions to cations, so they compare only between sites with like neighbours, and to about 0.03 electron. A positive imbalance makes Vzz more positive, but uneven p orbitals, which aren't counted, often outweigh it.", "The remaining notes are on the crystal's structure and ground state.", "The crystal's relaxation began in space group I4/mmm with 3 atoms in the primitive cell, and didn't keep that symmetry.", "Another structure of this formula, one from Alexandria in space group P6/mmm, lies 43 meV per atom below the crystal.", "Against the structure on which the magnetic orders were first compared, the lowest one's relaxation strains the crystal by up to 6.0%."]}, "run_times": {"this_property": ["r²SCAN single point with electric field gradients, 2 runs (6 atoms, spin-polarised): 2.5 min (1,920 k-points) and 5.6 min (3,456 k-points) on 16 vCPUs (AMD EPYC).", "r²SCAN single point (6 atoms, 2,000 k-points, spin-polarised): 24 min on 16 vCPUs (AMD EPYC).", "Together these used 8.5 vCPU-hours."]}}